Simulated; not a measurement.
{"formula": "LaPS4", "space_group": "I4_1/acd", "property": "point defect", "of": {"defect": "Mg on La's site", "site": ["La", "8a", 0, 0.25, 0.375]}, "method": {"name": "HSE06 supercell at one k-point, with the atoms held where r²SCAN+rVV10 left them after a search in PBEsol, and corrected for its size", "program": "VASP 6.6.1, with our DFT code for the band gap and the permittivities, and pydefect 0.10.1 for the correction", "known_error": "Only two deep acceptors' levels were checked, which were 0.06 and 0.13 eV deeper than measured; it binds localised holes less deeply than our study in r²SCAN, by up to 2 eV in the widest gaps."}, "notes": ["Charges from +3 to −1 were calculated, in a supercell of 48 atoms whose images lie 11.0 Å apart. There, at one mean-value k-point, away from Γ, VASP relaxed 15 defect structures with PBEsol, and then, with r²SCAN+rVV10, the best at each charge that the defect held. A relaxation stops, often at its first step in the second functional, once it is predicted to gain under 4 meV more in the first or 8 meV in the second, and that gain is counted. One that runs out of steps may have up to 50 meV left. The size correction (after Kumagai and Oba) uses a static permittivity of 9.0 to 10.7 by axis. Of two sites it is on the one that is lowest at a charge of −1, by 0.13 eV in PBEsol. Its other charges were started only there, and on another site its levels may differ.", "The remaining notes are on the crystal's structure and ground state.", "The gap in r²SCAN+rVV10 is typically 20 to 30% too narrow, by our tests."], "caution": "Some of these results are doubtful; see the notes after them.", "values": {"host_band_gap_eV": 3.54, "stable_charges": [1, -1], "further_charges_may_be_stable": true, "transition_levels": [{"charges": "+1/-1", "above_valence_band_eV": 0.79, "below_conduction_band_eV": 2.75}]}, "structure": {"origin_choice": 2, "cell": {"a": 11.003, "c": 19.516}, "sites": [["La", "8a", 0, 0.25, 0.375], ["La", "8b", 0, 0.25, 0.125], ["P", "16e", 0.0363, 0, 0.25], ["S", "32g", 0.0703, 0.0017, 0.8356], ["S", "32g", 0.095, 0.112, 0.0018]], "relaxed_in": "r²SCAN+rVV10", "starting_structure": "a calculated one from the Materials Project"}, "ground_state": {"method": "r²SCAN+rVV10", "program": "our DFT code", "energy_above_hull_meV_per_atom": 0, "magnetic_order": "none"}, "notes_on_the_results": {"notes": ["VASP then ran HSE06 on three of the defect's structures and on the perfect cell, with the atoms held. Those are the states that were stable in r²SCAN or might become so, and the hybrid hasn't tested any other charge. The valence-band top is the perfect cell's highest level, moved by r²SCAN's step from its k-point to the true top, and the gap of 3.5 eV is HSE06's by our DFT code.", "As the Fermi level rises through the gap, the defect's charge goes from +1 to −1. (+1/−1) lies 0.79 eV above the valence-band top and 2.75 eV below the conduction-band bottom. It takes more than one electron at once, but there the charge 0 lies 0.05 eV higher, so near that a negative U isn't shown.", "Counting from the valence-band top, the study from r²SCAN+rVV10's energies, in the same gap, has (+1/0) unsettled at 0.36 eV; (0/−1) at 1.01 eV. That study's energy at a charge of 0 isn't plain r²SCAN's, whose self-interaction tends to spread a carrier. The trapped hole's energy is taken from its orbital, as calculated in the same structure without that carrier.", "At a charge of −1, it has 6 S at 2.63 to 2.81 Å, where La had 8 S at 2.94 to 3.09 Å (of which 2 S are now 3.80 to 3.84 Å away), and lies 0.5 Å off the site. At a charge of +1, it has 5 S at 2.51 to 2.72 Å, where La had 8 S at 2.94 to 3.09 Å (of which 3 S are now 3.17 to 3.96 Å away), and lies 1.1 Å off the site, and one S atom has moved 1.1 Å towards the defect's site.", "With self-interaction taken out, the study in r²SCAN traps a hole 1.01 eV from the valence-band top, at a charge of 0. Methods can differ by half an eV or more on such a carrier, even on one structure.", "Much of the conduction-band bottom lies on La, whose 4f levels r²SCAN+rVV10 misplaces, so the defect's levels are less sure than usual.", "Places off the site weren't searched at a charge of −1, and so small an ion may lie lower at one. This Mg has no valence electron left to give once the defect's charge is −1, so at +1 the further holes are on the host's atoms, some of which may have formed a new bond. Only the nearest neighbours are listed, so longer bonds may be left out.", "HSE06 often makes so wide a gap too narrow, by a few tenths of an eV or, in the widest, by over 2 eV, so levels may lie further from one edge or both than is given, and one just inside the true gap may be missed.", "The remaining notes are on the crystal's structure and ground state.", "Learned potentials relaxed some other structures of this formula and put them higher, and DFT didn't calculate them, so one may still be lower."]}, "run_times": {"this_property": ["Our DFT code, r²SCAN single point (48 atoms, 2×2×2 k-mesh): 24 s on 4 vCPUs (AMD EPYC).", "Our DFT code, r²SCAN single point (48 atoms, 32 k-points): 17 s on 16 vCPUs (AMD EPYC).", "Our DFT code, r²SCAN single point with band energies, 4 runs (48 atoms): from 15 s (2×2×2 k-mesh, bands at 11 k-points) to 32 s (2×2×2 k-mesh, bands at 32 k-points) on 16 vCPUs (AMD EPYC), summing to 81 s.", "Our DFT code, HSE06 single point with band energies (48 atoms, 9 k-points, bands at 2 k-points): 6.1 min on 32 vCPUs (AMD EPYC).", "Our DFT code, r²SCAN DFPT Γ-point phonons, permittivity and Born charges with their ground state (48 atoms, 16 k-points, further k-points of its own for the field's response): 2.8 min on 16 vCPUs (AMD EPYC).", "pydefect, finite-size charge corrections, 28 runs: 2 to 3 s each on 4 vCPUs (AMD EPYC), summing to 61 s.", "Its runs, timed or not, include those on the perfect crystal, and the semilocal search for the defect's structures."]}}